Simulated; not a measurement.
{"formula": "CaFe3(CO3)4", "space_group": "R3", "property": "a calculation that gave no result", "of": {"calculation": "a slab", "settings": {"faces": 3, "most_electrons": 3000, "hybrid_electrons": 1650, "states": true, "thickness": 12, "hybrid": true}, "face": "(0 1 -1 2)", "cut": "2 of 2"}, "method": {"name": "a slab, for the crystal as relaxed in r²SCAN+U (U = 2.5 eV on Fe)", "program": "dft"}, "notes": ["The remaining notes are on the crystal's structure and ground state.", "In our tests on oxides, the gap in r²SCAN with a U missed measured ones by 0.5 eV on average, and was about as often too wide as too narrow.", "r²SCAN+U can choose the wrong magnetic order, or give one to a crystal that really has none.", "With a U, an order of the d orbitals can distort a crystal far more than it really does."], "caution": "Some of these results are doubtful; see the notes after them.", "structure": {"cell": {"a": 9.598, "c": 7.982}, "sites": [["Ca", "3a", 0, 0, 0], ["Fe", "9b", 0.0066, 0.5422, 0.0175], ["C", "3a", 0, 0, 0.519], ["C", "9b", 0.1264, 0.3337, 0.8533], ["O", "9b", 0.0151, 0.6, 0.5403], ["O", "9b", 0.1288, 0.4531, 0.4991], ["O", "9b", 0.1346, 0.1331, 0.5192], ["O", "9b", 0.1405, 0.4733, 0.8568]], "relaxed_in": "r²SCAN+U (U = 2.5 eV on Fe)", "starting_structure": "a calculated one from the Alexandria database"}, "ground_state": {"method": "r²SCAN+U", "program": "dft", "energy_above_hull_meV_per_atom": 18, "magnetic_order": "antiferromagnetic"}, "notes_on_the_results": {"notes": ["Those differ slightly, which adds to the error of any difference between the runs, and can by itself fail a check.", "The slab of (0 1 -1 2) gave no values. A run needed more time or memory than it was given.", "The remaining notes are on the crystal's structure and ground state.", "The crystal's relaxation began in space group R32 with 20 atoms in the primitive cell, and didn't keep that symmetry."]}, "run_times": {"this_calculation": ["The learned potential PET-OMat, first guess at the structure, which DFT may not use (40 atoms): 14 s on 4 vCPUs (AMD EPYC).", "The learned potential PET-OMat, screening and relaxations of candidate slabs, 7 runs: from 12 s (at most 96 atoms) to 13 min (at most 200 atoms, 8 faces) on 16 vCPUs, summing to 42 min.", "r²SCAN+U single point, 7 runs (spin-polarised): from 32 s (40 atoms, 45 k-points) to 8.7 min (120 atoms, 12 k-points, cell with vacuum) on 16 vCPUs, summing to 24 min.", "r²SCAN+U single point, 3 runs (320 atoms, 4 k-points, spin-polarised, cell with vacuum): 15 to 22 min each on 32 vCPUs, summing to 56 min.", "r²SCAN+U single point, with its SCF unconverged (120 atoms, 12 k-points, spin-polarised, cell with vacuum): 53 min on 16 vCPUs (AMD EPYC).", "r²SCAN+U single point, with its SCF unconverged, 8 runs (spin-polarised, cell with vacuum): from 60 min (240 atoms, 4 k-points) to 6.0 h (320 atoms, 4 k-points) on 32 vCPUs, summing to 19 h.", "r²SCAN+U single point (120 atoms, 12 k-points, spin-polarised, cell with vacuum): 75 min on 32 vCPUs (Intel Xeon).", "r²SCAN+U single point, out of memory, 4 runs (spin-polarised, cell with vacuum): from 21 s (120 atoms, 54 k-points) to 61 s (320 atoms, 4 k-points) on 32 vCPUs, summing to 2.6 min.", "r²SCAN+U single point with band energies, 2 runs (40 atoms, bands at 1 k-point, spin-polarised): 24 s (24 k-points) and 27 s (12 k-points) on 16 vCPUs (Intel Xeon).", "HSE06 single point with band energies (40 atoms, 12 k-points, bands at 5 k-points, spin-polarised): 2.5 min on 16 vCPUs (AMD EPYC).", "Together these used 707 vCPU-hours."]}}